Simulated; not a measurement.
{"film": "amorphous In–Zn oxide (In:Zn = 1:1)", "atoms_in_a_cell": {"In": 36, "Zn": 36, "O": 90}, "method": "Plane-wave PAW calculations in our DFT code, on periodic amorphous cells of about 72 metal atoms, which a learned potential quenched and r²SCAN relaxed. The other methods are single points there, and the nuclei are at rest. DD-PBE0 has 1/ε∞ of exact exchange, and HISS is a double range-separated hybrid. DD-RSH-CAM has Thomas and Fermi's range here, counting the d shells, which isn't fitted to ε(q) as the published method's is. In the gaps that share is 0.248 and that range 1.28 Å⁻¹, while for ε∞ DD-PBE0's share is 1.11 over r²SCAN's ε∞ of the cell. The structures are from the one k-point (¼, ¼, ¼), and the levels and masses from a 2×2×2 mesh that includes Γ. Permittivities are by perturbation theory, with the field on a shifted 2×2×2 mesh. The middle of the smooth cutoff is at 540 eV, or 510 in the hybrids and 570 in TASK, and the ageing's trials were at 330.", "film's_making": "The film is modelled by 7 cubic, periodic and stoichiometric cells of 162 atoms, with no surface and no hydrogen of their own. A learned potential cooled each from a melt, at 10 K/ps from 1,900 to 700 K, at no pressure. 5 more of this film's cells were dropped for beginning to crystallise. r²SCAN relaxed the cells to zero pressure, though a cube keeps a shear stress of about 1 GPa, and aged them: it put a vacancy (neutral, and +2) or a proton at each O, or a hydride beside each metal atom, relaxed, undid that and relaxed again, and kept any form that was over 0.04 eV lower with no O–O or metal–metal bond. A wider search can still find lower ones. A sputtered or ALD film isn't made so, and its structure may differ.", "definitions": "The gap is from the highest filled level to the lowest empty one. The former is a localised tail state, so it isn't a Tauc gap. An edge's zero is the electrostatic potential within 0.5 Å of the O nuclei, less the free atom's, as a mean. It depends on the PAW datasets, so only changes between films in one method mean anything. Those aren't band offsets, since the zero moves with O's neighbours, as a core level does. The mass is the mean of three at the conduction band's minimum, with no carriers. The ions' part is harmonic and at fixed strain, and one soft mode can raise it greatly, so a film's is its cells' median. A metal atom is bonded to each O within 2.65 Å for In, 2.4 for Ga and 2.5 for Zn. The number of atoms that a state is spread over is the inverse of the sum of their shares' squares. Bragg strength is the mean of the three largest |⟨exp(ik·r)⟩|², and crystal-like atoms are counted by Steinhardt's q₆, each for the more ordered of the cations and the anions. A cell that passed 0.35 or 25% was dropped.", "known_errors": "In one cell of InGaZnO₄, Γ alone gave gaps within 0.05 eV (1.1%) of this mesh's in r²SCAN, TASK, HSE06, PBE0, DD-RSH-CAM and G₀W₀, and finer meshes raised r²SCAN's ε∞ by 0.4%. G₀W₀'s gap there, at Γ, was 21% wider from HSE06 than from r²SCAN. Before any ageing, eight cells of InGaZnO₄ that were three times as large had mean gaps at Γ 11 ± 4% narrower in r²SCAN and 7 ± 2% in HSE06 than eight of this size (with standard errors). So the gap isn't converged in size, probably since a larger cell holds a deeper tail state. In r²SCAN those cells were 1.3 ± 0.8% denser, and their mean bonds 0.1 to 0.2% longer. For ten cells drawn at random across the films, r²SCAN in VASP (at 600 eV, with its own PAW datasets) gave gaps at Γ 1.2 to 2.7% narrower than our DFT code's, and pressures of 0.8 to 1.1 GPa, which our DFT code's stiffnesses turn into 0.8 to 1.2% more volume. With harder datasets, at 750 eV and Γ alone, one of them had −0.6 GPa.", "lab_check": "Against measured films, r²SCAN's densities of InGaZnO₄, In₂O₃ and Ga₂O₃ were 2.3% off and the peaks of six bond lengths 0.9% (root mean squares), within our bars of 5 and 2%. Ten measured gaps, of eight compositions from In:Ga:Zn 1:0:1 to Ga₂O₃, were compared with the nearest of ours. On average HSE06's were 21% too narrow, which misses our bar of 15%, r²SCAN's 56%, TASK's 25% and those of G₀W₀ on r²SCAN 6%, while HISS's were 8% too wide, DD-PBE0's 9% and DD-RSH-CAM's 34%. A measured gap is an extrapolated onset, which leaves out the tail states that set these. HSE06's changes with composition were off by 18% of the measured changes (0.14 eV), within our bar of 50%. With no bar set, for InGaZnO₄ and Ga₂O₃ the root of DD-PBE0's ε∞ was 3 to 5% under the refractive index at 620 to 980 nm, and that ε∞ with the ions' part was 1 and 10% over the static permittivity. The masses and edges weren't checked.", "cell": 3, "structure_in_r²SCAN": {"cube's_side_Å": 12.6765, "positions_Å": ["In 2.406 3.152 10.158", "In 5.113 1.609 12.460", "In 3.502 12.634 10.445", "In 10.137 8.308 9.135", "In 8.453 6.191 11.079", "In 10.308 11.136 2.480", "In 0.089 3.440 3.262", "In 1.249 10.427 9.788", "In 4.910 0.667 4.940", "In 6.374 10.525 4.084", "In 8.109 1.065 5.623", "In 5.676 4.422 10.261", "In 4.769 1.955 7.853", "In 10.055 3.537 5.721", "In 4.766 8.205 5.985", "In 4.375 4.947 1.168", "In 7.789 3.243 12.640", "In 9.205 0.292 12.146", "In 1.110 5.282 0.869", "In 9.251 8.288 3.334", "In 1.905 6.366 4.114", "In 11.874 0.326 5.329", "In 6.067 11.382 7.685", "In 9.850 0.596 8.228", "In 7.220 10.590 10.463", "In 2.455 11.548 6.038", "In 9.554 10.844 5.934", "In 9.549 8.942 12.404", "In 7.899 6.156 5.171", "In 4.037 11.884 1.825", "In 3.723 9.940 12.030", "In 12.112 3.409 8.925", "In 2.109 2.710 6.060", "In 6.529 7.085 8.559", "In 3.663 5.525 7.647", "In 1.044 0.755 8.364", "Zn 1.010 12.448 3.004", "Zn 12.329 0.705 11.024", "Zn 7.651 6.447 1.388", "Zn 1.804 1.755 0.498", "Zn 11.398 6.166 3.895", "Zn 9.943 5.512 8.085", "Zn 0.408 8.266 11.867", "Zn 11.149 7.787 6.251", "Zn 11.545 3.068 12.359", "Zn 12.520 10.935 0.100", "Zn 2.721 6.316 11.005", "Zn 3.369 2.319 2.676", "Zn 7.151 1.181 9.849", "Zn 10.435 5.014 1.440", "Zn 5.256 7.366 2.713", "Zn 6.773 3.432 3.411", "Zn 7.673 9.058 6.787", "Zn 3.253 9.665 3.907", "Zn 6.827 0.587 2.285", "Zn 2.463 8.187 1.740", "Zn 11.611 0.997 1.657", "Zn 9.408 2.217 2.613", "Zn 11.642 5.764 11.034", "Zn 3.594 8.633 9.323", "Zn 9.240 3.154 10.020", "Zn 10.443 11.042 10.229", "Zn 11.945 8.077 1.792", "Zn 4.540 4.628 4.782", "Zn 0.540 7.034 8.867", "Zn 5.751 7.680 11.985", "Zn 0.280 5.239 6.380", "Zn 7.063 10.263 0.812", "Zn 6.854 3.915 6.862", "Zn 1.572 8.284 6.779", "Zn 0.190 9.554 4.327", "Zn 12.232 10.458 7.547", "O 11.069 11.887 7.049", "O 11.793 9.938 9.388", "O 6.736 9.487 8.665", "O 3.744 7.942 11.205", "O 0.421 5.528 2.788", "O 0.823 11.427 4.635", "O 3.463 10.553 9.971", "O 1.090 0.894 6.256", "O 12.234 11.733 1.830", "O 3.913 3.602 6.707", "O 11.057 4.292 4.171", "O 8.670 5.025 0.595", "O 5.514 2.386 9.737", "O 5.562 3.726 12.461", "O 1.698 8.637 8.761", "O 5.676 6.600 1.006", "O 1.334 3.006 8.105", "O 1.723 8.544 3.575", "O 1.653 6.230 7.446", "O 10.954 3.053 1.796", "O 2.825 5.058 12.467", "O 10.195 1.539 6.280", "O 6.257 6.472 10.566", "O 11.156 11.990 11.746", "O 3.483 9.824 1.448", "O 1.354 10.008 11.865", "O 8.894 9.684 1.733", "O 8.272 9.745 4.618", "O 0.919 7.453 0.893", "O 5.062 8.792 3.907", "O 1.325 4.219 4.952", "O 11.545 9.181 0.170", "O 4.955 1.189 1.868", "O 3.726 6.282 5.451", "O 9.593 9.140 7.154", "O 2.987 9.430 5.990", "O 10.199 12.042 4.373", "O 4.309 12.121 12.311", "O 4.357 12.576 6.838", "O 1.330 11.384 7.815", "O 11.876 4.946 0.083", "O 4.472 7.534 8.021", "O 0.067 6.774 5.201", "O 8.212 11.147 12.255", "O 3.375 6.505 2.489", "O 10.566 4.579 9.787", "O 9.812 7.045 5.010", "O 6.750 7.390 6.406", "O 11.243 9.297 3.269", "O 12.449 1.355 3.561", "O 6.495 4.598 4.944", "O 10.474 6.822 2.220", "O 8.098 12.107 6.954", "O 8.555 2.640 4.339", "O 7.921 7.669 12.540", "O 7.149 1.299 11.902", "O 8.659 4.775 6.686", "O 0.442 3.397 10.752", "O 11.456 4.297 7.150", "O 0.726 6.685 10.754", "O 4.776 3.870 2.956", "O 7.463 7.008 3.236", "O 12.634 1.498 0.079", "O 7.778 4.232 10.730", "O 11.732 1.293 9.134", "O 10.338 7.206 11.093", "O 8.591 6.778 8.941", "O 1.284 12.531 10.325", "O 5.856 5.019 8.129", "O 9.750 2.354 11.797", "O 7.528 2.411 1.929", "O 11.397 7.003 8.087", "O 3.513 4.890 9.748", "O 9.128 9.567 10.411", "O 3.134 1.882 11.711", "O 12.547 9.161 6.229", "O 3.959 11.532 4.075", "O 6.189 11.325 2.129", "O 6.006 12.223 9.568", "O 3.090 1.334 8.946", "O 9.005 12.367 9.933", "O 6.307 1.999 6.392", "O 5.967 10.079 6.111", "O 5.897 9.636 11.982", "O 8.439 2.106 8.648", "O 1.788 3.263 1.841", "O 6.782 0.080 4.265", "O 3.345 1.859 4.552", "O 9.630 0.370 1.635", "O 2.352 0.445 1.886"], "greatest_shear_stress_from_being_held_cubic_GPa": 1.9}, "network_in_r²SCAN": {"percent_of_atoms_by_their_number_of_bonds": {"In": {"5": 42, "6": 58}, "Zn": {"4": 72, "5": 28}, "O": {"3": 9, "4": 88, "5": 3}}, "bonds'_quartiles_Å": {"In–O": [2.119, 2.171, 2.229], "Zn–O": [1.954, 1.997, 2.046]}, "percent_of_linked_polyhedra_that_share": {"a corner": 75, "an edge": 25, "a face": 0}, "radius_of_a_cell's_widest_void_to_the_nuclei_Å": 2.4, "Bragg_strength": 0.22, "percent_of_crystal-like_atoms": 14, "mean_Bader_charges_e": {"In": 1.92, "Zn": 1.29, "O": -1.28}}, "edge_states_in_HSE06": {"highest_filled": {"atoms_that_it_is_spread_over": 12, "percent_on": {"In": 2, "Zn": 13, "O": 85}}, "lowest_empty": {"atoms_that_it_is_spread_over": 141, "percent_on": {"In": 31, "Zn": 20, "O": 50}}}, "warnings_on_these_values": ["permittivities: soft_polar_mode"], "values": {"gap, in eV": {"r²SCAN": 0.83, "TASK": 1.65, "HSE06": 1.87, "HISS": 2.76, "DD-PBE0": 2.53, "DD-RSH-CAM": 3.34, "G₀W₀ on r²SCAN": 2.12}, "valence edge against a reference at the O atoms, in eV": {"r²SCAN": -10.1, "TASK": -10.6, "HSE06": -10.9, "HISS": -11.92, "DD-PBE0": -11.3, "DD-RSH-CAM": -12.15}, "conduction edge against a reference at the O atoms, in eV": {"r²SCAN": -9.27, "TASK": -8.94, "HSE06": -9.04, "HISS": -9.17, "DD-PBE0": -8.77, "DD-RSH-CAM": -8.81}, "electron's effective mass, in m₀": {"r²SCAN": 0.191, "TASK": 0.249, "HSE06": 0.225}, "optical permittivity ε∞": {"r²SCAN": 4.62, "DD-PBE0": 4.13}, "ions' part of the static permittivity": {"r²SCAN": 10.6}, "density, in g/cm³": {"r²SCAN": 6.46}, "mean In–O bond, in Å": {"r²SCAN": 2.189}, "mean Zn–O bond, in Å": {"r²SCAN": 2.019}, "mean number of bonds of In": {"r²SCAN": 5.58}, "mean number of bonds of Zn": {"r²SCAN": 4.28}, "mean number of bonds of O": {"r²SCAN": 3.94}}, "ageing_in_r²SCAN": {"trials": 342, "of_which_lowered_the_cell": 0, "lower_forms_taken": 0, "each_cell's_fall_in_energy_eV": [0.0], "like_trials_afterwards_at_random_sites": 24, "falls_of_over_0.04_eV_in_those": []}, "note_on_the_runs": "A run of the ageing, or of its test, holds dozens to hundreds of relaxations, of which only the longest gives the steps and atoms below. A figure in a warning there is one run's.", "run_times": ["anneals by molecular dynamics, and relaxations with a learned potential, and not DFT, 7 runs (162 atoms): 130 to 1,187 s each on one shared H100.", "r²SCAN relaxation of the atoms and the volume, in our DFT code (162 atoms): 47 s on 16 vCPUs (AMD EPYC).", "r²SCAN relaxations that age the cell, in our DFT code (163 atoms): 1,210 s on one H200.", "permittivities by perturbation theory, in r²SCAN and then DD-PBE0, in our DFT code (162 atoms): 160 s on one H200.", "single points in r²SCAN, TASK, HSE06, HISS, DD-PBE0, DD-RSH-CAM, with the search for lower states, in our DFT code (162 atoms): 189 s on one H200.", "G₀W₀ on r²SCAN, in our DFT code (162 atoms): 43 s on one H200.", "effective masses by perturbation theory, in r²SCAN, TASK and HSE06, in our DFT code (162 atoms): 22 s on one H200.", "r²SCAN relaxations that test the cell's ageing, in our DFT code (161 atoms): 80 s on one H200."]}